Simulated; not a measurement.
{"series": "addition to dangling bonds, as the site changes (reaction: SiCl₂(g) → SiCl₂*; crystal: 4H-SiC; face: (0001) with bilayer steps; cover of the other sites: H)", "what_changes": "the site", "about": "These values are gathered from the members' own records, and the series may have further members that aren't given here. A pair of members is compared in the methods that have both. The methods disagree on it if two put it in opposite orders, each by more than any stated margin, and it's otherwise too close to tell if one is within that margin. Signs are counted likewise. A percentage is null where the mean size is within the margin. Agreement between methods doesn't show that they're right.", "quantities": [{"quantity": "the largest rise on the whole way from the reactants to the products, any desorption included, in eV", "methods_and_checks": ["Plane-wave PAW DFT on slabs in the DFT code, with no zero-point terms. A learned potential proposed the structures, r²SCAN+rVV10 converged them, and any other method is a single point on those. This sort of step missed our check against measurements. Against the measured activation energy of acetylene's sticking on Si(001), with zero-point terms added and the lowest of our mechanisms, r²SCAN+rVV10 was 0.50 eV too low (311% of its size). On the same structures the error was 0.48 eV (302%) in HSE06-D3(BJ), 0.41 eV (255%) in rev-vdW-DF2, 0.01 eV (6%) in RPBE. An apparent activation energy of sticking is only a rough measure of the saddle's energy from the gas. RPBE has no dispersion term, so can put a state that dispersion binds, as it does a large adsorbed molecule, far too high. The methods' agreement is therefore also counted without it."], "members": [{"member": "at an atom of a step's edge and a top atom bonded to it (bare C and bare Si)", "note": "No saddle was found.", "r²SCAN+rVV10": 0.0}, {"member": "at an atom of a step's edge and the lower terrace's nearest (bare C and bare Si)", "note": "No saddle was found.", "r²SCAN+rVV10": 0.0}, {"member": "at two neighbouring atoms of a step's edge (bare C and bare C)", "note": "Its own record lists a doubt. Its barrier counts from a state that already has one of the new bonds, so its saddle is only the later part's.", "r²SCAN+rVV10": 0.05, "HSE06-D3(BJ)": 0.03, "rev-vdW-DF2": 0.02, "RPBE": 0.0}]}, {"quantity": "the reaction energy, in eV", "methods_and_checks": ["Plane-wave PAW DFT on slabs in the DFT code, with no zero-point terms. A learned potential proposed the structures, r²SCAN+rVV10 converged them, and any other method is a single point on those. This sort of step missed our check against measurements. Against the measured activation energy of acetylene's sticking on Si(001), with zero-point terms added and the lowest of our mechanisms, r²SCAN+rVV10 was 0.50 eV too low (311% of its size). On the same structures the error was 0.48 eV (302%) in HSE06-D3(BJ), 0.41 eV (255%) in rev-vdW-DF2, 0.01 eV (6%) in RPBE. An apparent activation energy of sticking is only a rough measure of the saddle's energy from the gas. RPBE has no dispersion term, so can put a state that dispersion binds, as it does a large adsorbed molecule, far too high. The methods' agreement is therefore also counted without it."], "members": [{"member": "at an atom of a step's edge and a top atom bonded to it (bare C and bare Si)", "r²SCAN+rVV10": -2.33, "HSE06-D3(BJ)": -2.52, "rev-vdW-DF2": -1.99, "RPBE": -1.25, "ωB97M-V": -2.11}, {"member": "at an atom of a step's edge and the lower terrace's nearest (bare C and bare Si)", "r²SCAN+rVV10": -3.94, "HSE06-D3(BJ)": -4.4, "rev-vdW-DF2": -3.77, "RPBE": -2.81}, {"member": "at two neighbouring atoms of a step's edge (bare C and bare C)", "note": "Its own record lists a doubt. Its barrier counts from a state that already has one of the new bonds, so its saddle is only the later part's.", "r²SCAN+rVV10": -2.6, "HSE06-D3(BJ)": -3.01, "rev-vdW-DF2": -2.59, "RPBE": -1.68}], "agreement": {"margin": 0.03, "all methods but RPBE": {"on_each_member's_sign": {"agree": 3, "disagree": 0}, "on_each_pair's_order": {"agree": 3, "disagree": 0}}, "all methods": {"on_each_member's_sign": {"agree": 3, "disagree": 0}, "on_each_pair's_order": {"agree": 3, "disagree": 0}}, "HSE06-D3(BJ) against r²SCAN+rVV10": {"on_each_member's_sign": {"agree": 3, "disagree": 0}, "on_each_pair's_order": {"agree": 3, "disagree": 0}, "mean_difference": -0.353, "mean_absolute_difference_as_percent_of_the_mean_size": 12.0, "mean_absolute_difference_in_changes_between_members_as_percent_of_their_mean_size": 16.8}, "rev-vdW-DF2 against r²SCAN+rVV10": {"on_each_member's_sign": {"agree": 3, "disagree": 0}, "on_each_pair's_order": {"agree": 3, "disagree": 0}, "mean_difference": 0.173, "mean_absolute_difference_as_percent_of_the_mean_size": 5.9, "mean_absolute_difference_in_changes_between_members_as_percent_of_their_mean_size": 20.5}, "RPBE against r²SCAN+rVV10": {"on_each_member's_sign": {"agree": 3, "disagree": 0}, "on_each_pair's_order": {"agree": 3, "disagree": 0}, "mean_difference": 1.04, "mean_absolute_difference_as_percent_of_the_mean_size": 35.3, "mean_absolute_difference_in_changes_between_members_as_percent_of_their_mean_size": 13.0}}}]}